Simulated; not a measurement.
{"material": "amorphous SiO₂/largely crystalline HfO₂ with an oxide layer of 75% Sc and 25% In", "family": "dipole layers between amorphous silica and largely crystalline hafnia", "design": {"dopant": "Sc", "codopant": "In", "share": 25}, "added_cations_1e14_per_cm2": {"In": 1.81, "Sc": 5.44}, "method": "Learned potentials made this structure. NEP89 quenched the two films, and PET-MAD relaxed them, and then, with every mass set to 25 u, melted the middle of the stack at 5000 K, held it at 3200 K for 4.5 ps, cooled it to 1400 K in 9 ps and then to 100 K, and relaxed it. r²SCAN at 500 eV (PAW, Γ point, dipole correction) then relaxed it for up to 12 steps, towards 0.12 eV/Å. Atoms tagged 0 stayed where the potentials put them, and those tagged 2 moved as one body. The undoped stacks' and crystalline oxides' values were calculated beforehand in the DFT code, with the same PAW files. A threshold shift is the vacuum step of a blank, which is the same stack with a layer of HfO₂, less this stack's.", "check_against_measurements": "This method missed its check: for six elements, differences between mean shifts were 0.32 V off, where 0.25 was allowed and predicting no change gives 0.44. That supports a large change's direction, and not its size. The other quantities are unchecked. No measured shift was compared for In. Measured with Sc alone, in other stacks: −0.05 V for a whole film of its oxide, with fixed charge taken out (Adachi et al., ECS Transactions 11(4), 157, 2007).", "limits": "There is no silicon channel, gate metal or fixed charge, and the layer was put at the interface by hand. The potentials have no explicit long-range electrostatics. PET-MAD's energies favour large dipoles more than r²SCAN's do, so it probably exaggerates differences between layers. The slab's free faces can set its gap. The melt's height is fixed by an assumed volume for each oxide, which the added thickness mostly repeats.", "note": "This is one small glass. Its step scatters from glass to glass by 0.6 to 1.2 V, depending on the layer, so only the mean of many is a prediction. A state's shares are as the DFT code divides it among the atoms, and another division would give other shares.", "zero_of_the_shifts": "The blank only adds HfO₂ to HfO₂, which should shift nothing, yet its vacuum step lies 0.26 ± 0.05 V from that of the stack with no layer, for an unknown cause. So the zero of these shifts is unsure by about that much, and those from the blank were mostly more negative than the measured ones. This layer's mean shift is negative from the blank and positive from the stack with no layer, so the calculation doesn't show which way it moves a threshold.", "threshold_shift_of_all_cells_V": {"mean": -0.006, "standard_error": 0.071, "cells": 124, "mean_from_the_stack_with_no_layer": 0.261}, "r2SCAN": {"vacuum_step_hafnia_less_silica_eV": -1.702, "slab_gap_eV": 3.721, "highest_filled_state_shares": {"Si": 0.03, "O": 0.95, "Hf": 0.0, "In": 0.0, "Sc": 0.02}, "lowest_empty_state_shares": {"Si": 0.03, "O": 0.51, "Hf": 0.11, "In": 0.26, "Sc": 0.1}, "threshold_shift_V": 0.454, "largest_force_left_eV_per_angstrom": 0.053, "dopants": {"In": {"effective_coordination_number": 5.14, "oxygen_bond_angstrom": 2.153, "share_of_its_oxygens_on_Si": 0.55, "share_of_its_oxygens_on_Hf": 0.73}, "Sc": {"effective_coordination_number": 4.87, "oxygen_bond_angstrom": 2.052, "share_of_its_oxygens_on_Si": 0.31, "share_of_its_oxygens_on_Hf": 0.77}}, "Si_O_Si_bridges": 40, "oxygens_on_one_Si": 16, "O_O_bonds": 0}, "structure_from_the_learned_potentials": {"cell_angstrom": [10.5, 10.5, 29.0], "elements": "Si O O O O O O Si O Si O O Si O Si Si O O O O O O O Si O Si Si Si O Si O O Si O Si O O O Si Si O O O O O O Si Si O O O O O O Si Si O O O O O Si Si O O O O Si O Si O Si Hf O O Hf O O Hf Hf Hf O O Hf O O Hf O O O O O O Hf Hf O O Hf O O O O O O O O Hf O O Hf O O Hf Hf O O Hf O O O O O O Hf O Hf O O O Hf O O O Hf Hf Hf Hf O O O O O Hf Hf O O O In O O Sc O Sc Sc O In O O O Sc Sc O Sc O", "tags": "11101010101011101001100101010110001111101001011000011100110100110100000121111222111222112121221211121112111222122122121122212111121221212121222211111111111111111111", "positions_angstrom": [[6.165, 1.49, 11.651], [2.556, 8.175, 12.004], [8.612, 0.169, 14.211], [4.388, 4.452, 6.245], [4.093, 5.342, 13.177], [7.135, 4.186, 6.178], [2.707, 0.032, 11.225], [8.097, 5.47, 6.554], [4.754, 6.563, 15.782], [2.338, 1.19, 5.989], [4.589, 1.753, 12.056], [5.652, 2.505, 7.622], [5.475, 7.79, 9.891], [7.026, 8.048, 10.071], [8.083, 5.927, 12.042], [0.326, 8.301, 8.614], [8.498, 9.986, 10.997], [5.387, 7.601, 8.223], [7.51, 8.94, 7.156], [6.299, 9.516, 15.051], [6.677, 5.988, 12.88], [2.685, 3.723, 7.957], [7.8, 0.941, 7.747], [10.008, 3.132, 9.985], [9.202, 10.196, 5.601], [3.097, 1.583, 11.478], [0.176, 9.542, 5.932], [5.138, 6.322, 12.468], [9.549, 5.746, 5.853], [3.991, 8.91, 12.25], [8.75, 7.388, 11.873], [5.148, 8.707, 5.961], [6.307, 1.23, 8.394], [0.181, 9.492, 7.546], [1.624, 9.266, 11.233], [2.119, 2.235, 12.614], [9.484, 8.074, 9.446], [5.002, 6.505, 10.839], [7.529, 4.621, 9.213], [5.132, 10.328, 6.217], [9.002, 4.898, 12.928], [1.743, 5.409, 6.017], [5.978, 4.854, 8.459], [7.583, 5.364, 10.616], [0.517, 6.892, 7.824], [3.148, 2.232, 10.01], [6.149, 5.723, 16.049], [0.481, 6.482, 6.25], [0.49, 7.967, 5.464], [2.345, 2.781, 5.532], [3.814, 0.568, 5.672], [6.24, 1.292, 10.018], [1.438, 8.756, 9.708], [0.079, 4.46, 10.774], [2.765, 4.144, 6.387], [6.256, 7.944, 6.892], [8.44, 3.238, 9.456], [8.697, 3.317, 15.997], [8.501, 5.274, 8.129], [6.497, 0.19, 12.626], [6.557, 0.323, 5.554], [7.849, 10.387, 6.485], [6.979, 0.199, 14.196], [0.413, 9.712, 12.142], [1.267, 0.123, 5.36], [0.658, 2.621, 8.996], [5.297, 0.058, 7.843], [2.272, 2.344, 8.703], [1.971, 1.234, 7.573], [5.749, 4.013, 7.068], [7.004, 6.656, 6.274], [8.469, 8.448, 10.626], [9.992, 2.144, 23.205], [6.58, 1.662, 14.847], [7.205, 3.742, 19.881], [8.216, 3.822, 17.878], [6.123, 4.698, 17.422], [3.594, 3.893, 23.632], [2.151, 7.392, 22.11], [4.742, 5.641, 23.198], [3.161, 4.005, 18.5], [9.981, 0.238, 19.612], [2.459, 8.1, 15.884], [9.99, 5.643, 23.214], [5.992, 5.642, 21.613], [6.034, 0.391, 23.579], [0.761, 2.027, 19.544], [1.838, 3.794, 19.959], [8.842, 7.395, 23.64], [1.84, 9.721, 17.806], [8.845, 0.4, 23.64], [2.016, 0.445, 19.986], [8.843, 3.892, 23.635], [4.74, 9.139, 23.204], [3.122, 4.951, 14.882], [0.741, 9.137, 21.628], [9.54, 2.543, 18.597], [6.058, 5.477, 19.51], [9.722, 2.448, 13.663], [0.785, 3.895, 23.578], [3.899, 0.216, 16.07], [3.809, 9.918, 13.588], [9.612, 0.117, 16.803], [3.269, 9.14, 21.816], [4.74, 9.006, 10.772], [2.103, 7.615, 19.604], [0.335, 3.718, 12.608], [8.521, 2.145, 21.816], [0.785, 0.394, 23.578], [7.407, 7.394, 22.106], [7.132, 0.453, 19.998], [3.593, 7.392, 23.63], [9.992, 9.143, 23.215], [3.045, 7.282, 17.878], [8.52, 9.146, 21.829], [3.266, 5.642, 21.815], [8.491, 0.569, 18.39], [0.748, 2.142, 21.622], [4.674, 3.852, 19.895], [4.682, 0.386, 19.414], [0.74, 5.646, 21.626], [3.272, 2.141, 21.821], [6.034, 3.898, 23.578], [5.738, 2.153, 19.538], [3.594, 0.39, 23.634], [5.914, 9.245, 19.379], [7.0, 2.041, 17.829], [4.437, 2.467, 17.855], [1.431, 4.629, 14.028], [7.408, 0.395, 22.112], [8.294, 5.676, 18.563], [8.519, 5.645, 21.825], [6.033, 7.388, 23.574], [4.469, 8.856, 15.369], [7.405, 3.895, 22.106], [0.777, 9.3, 16.285], [4.74, 2.142, 23.211], [6.734, 7.4, 19.832], [5.994, 2.148, 21.628], [6.176, 4.425, 15.038], [0.784, 7.394, 23.588], [5.994, 9.138, 21.621], [2.156, 3.891, 22.106], [2.157, 0.391, 22.107], [7.449, 9.314, 18.078], [4.856, 7.819, 13.168], [1.95, 2.269, 17.936], [7.742, 3.481, 13.939], [4.235, 6.014, 18.832], [10.243, 8.114, 17.569], [9.473, 0.514, 12.279], [7.399, 6.705, 16.17], [5.559, 2.73, 16.171], [8.352, 7.463, 17.728], [1.056, 0.536, 15.148], [2.898, 1.237, 14.449], [7.124, 2.672, 12.133], [10.105, 2.097, 11.241], [3.715, 3.073, 15.204], [9.752, 1.537, 15.4], [0.864, 9.221, 19.542], [4.598, 8.625, 17.792], [3.263, 0.667, 18.004], [2.61, 5.318, 16.976]]}, "structure_after_r2SCAN": {"cell_angstrom": [10.5, 10.5, 29.0], "elements": "Si O O O O O O Si O Si O O Si O Si Si O O O O O O O Si O Si Si Si O Si O O Si O Si O O O Si Si O O O O O O Si Si O O O O O O Si Si O O O O O Si Si O O O O Si O Si O Si Hf O O Hf O O Hf Hf Hf O O Hf O O Hf O O O O O O Hf Hf O O Hf O O O O O O O O Hf O O Hf O O Hf Hf O O Hf O O O O O O Hf O Hf O O O Hf O O O Hf Hf Hf Hf O O O O O Hf Hf O O O In O O Sc O Sc Sc O In O O O Sc Sc O Sc O", "tags": "11101010101011101001100101010110001111101001011000011100110100110100000121111222111222112121221211121112111222122122121122212111121221212121222211111111111111111111", "positions_angstrom": [[6.158, 1.172, 11.624], [2.44, 8.1, 11.924], [8.513, -0.081, 14.012], [4.388, 4.452, 6.245], [4.057, 5.012, 13.004], [7.135, 4.186, 6.178], [2.75, -0.032, 11.187], [8.097, 5.47, 6.554], [4.673, 6.079, 15.625], [2.338, 1.19, 5.989], [4.641, 1.665, 12.029], [5.652, 2.505, 7.622], [5.466, 7.632, 9.872], [7.03, 7.785, 10.082], [8.033, 5.762, 12.07], [0.326, 8.301, 8.614], [8.337, 9.827, 10.984], [5.387, 7.601, 8.223], [7.51, 8.94, 7.156], [6.28, 9.088, 14.909], [6.602, 5.861, 12.857], [2.685, 3.723, 7.957], [7.8, 0.941, 7.747], [9.979, 3.118, 9.915], [9.202, 10.196, 5.601], [3.139, 1.518, 11.452], [0.176, 9.542, 5.932], [5.063, 6.077, 12.374], [9.549, 5.746, 5.853], [3.924, 8.705, 12.187], [8.74, 7.209, 11.892], [5.148, 8.707, 5.961], [6.307, 1.23, 8.394], [0.181, 9.492, 7.546], [1.602, 9.264, 11.149], [2.132, 2.126, 12.583], [9.528, 8.032, 9.503], [4.948, 6.323, 10.76], [7.523, 4.58, 9.185], [5.132, 10.328, 6.217], [8.916, 4.684, 12.945], [1.743, 5.409, 6.017], [5.978, 4.854, 8.459], [7.54, 5.175, 10.653], [0.517, 6.892, 7.824], [3.149, 2.212, 10.007], [6.082, 5.26, 15.851], [0.481, 6.482, 6.25], [0.49, 7.967, 5.464], [2.345, 2.781, 5.532], [3.814, 0.568, 5.672], [6.213, 1.184, 9.999], [1.496, 8.771, 9.618], [-0.002, 4.431, 10.757], [2.765, 4.144, 6.387], [6.256, 7.944, 6.892], [8.414, 3.182, 9.369], [8.621, 2.839, 15.856], [8.501, 5.274, 8.129], [6.283, -0.208, 12.522], [6.557, 0.323, 5.554], [7.849, 10.387, 6.485], [6.88, -0.184, 14.052], [0.351, 9.746, 11.971], [1.267, 0.123, 5.36], [0.662, 2.652, 8.952], [5.297, 0.058, 7.843], [2.272, 2.344, 8.703], [1.971, 1.234, 7.573], [5.749, 4.013, 7.068], [7.004, 6.656, 6.274], [8.442, 8.283, 10.651], [9.885, 1.607, 22.972], [6.431, 1.245, 14.711], [7.097, 3.236, 19.664], [8.142, 3.329, 17.731], [6.058, 4.225, 17.218], [3.487, 3.355, 23.399], [2.044, 6.854, 21.877], [4.635, 5.104, 22.965], [3.046, 3.515, 18.288], [9.882, -0.298, 19.367], [2.418, 7.63, 15.651], [9.883, 5.106, 22.981], [5.885, 5.105, 21.38], [5.927, -0.146, 23.346], [0.664, 1.494, 19.32], [1.732, 3.261, 19.737], [8.735, 6.857, 23.407], [1.772, 9.183, 17.579], [8.738, -0.137, 23.407], [1.916, -0.085, 19.748], [8.736, 3.354, 23.402], [4.633, 8.601, 22.971], [3.099, 4.65, 14.735], [0.634, 8.599, 21.395], [9.455, 2.015, 18.387], [5.931, 4.976, 19.297], [9.845, 2.2, 13.615], [0.678, 3.357, 23.345], [3.858, -0.166, 15.939], [3.784, 9.687, 13.522], [9.522, -0.405, 16.57], [3.162, 8.603, 21.583], [4.71, 8.82, 10.743], [2.015, 7.102, 19.404], [0.308, 3.596, 12.548], [8.414, 1.607, 21.583], [0.678, -0.144, 23.345], [7.3, 6.856, 21.874], [7.044, -0.072, 19.767], [3.486, 6.854, 23.398], [9.885, 8.605, 22.982], [2.946, 6.804, 17.663], [8.413, 8.608, 21.596], [3.159, 5.104, 21.582], [8.395, 0.058, 18.153], [0.641, 1.605, 21.39], [4.56, 3.358, 19.684], [4.605, -0.131, 19.206], [0.633, 5.109, 21.394], [3.165, 1.603, 21.589], [5.927, 3.361, 23.346], [5.635, 1.642, 19.317], [3.487, -0.148, 23.402], [5.839, 8.729, 19.151], [6.904, 1.546, 17.627], [4.326, 1.979, 17.68], [1.364, 4.567, 13.925], [7.301, -0.143, 21.879], [8.29, 5.177, 18.361], [8.412, 5.107, 21.592], [5.926, 6.851, 23.341], [4.424, 8.492, 15.246], [7.298, 3.357, 21.874], [0.714, 8.796, 16.043], [4.633, 1.604, 22.978], [6.656, 6.879, 19.6], [5.887, 1.611, 21.395], [6.104, 3.987, 14.82], [0.677, 6.856, 23.355], [5.888, 8.6, 21.388], [2.049, 3.354, 21.873], [2.05, -0.147, 21.874], [7.378, 8.789, 17.864], [4.672, 7.532, 13.109], [1.833, 1.762, 17.706], [7.778, 3.12, 13.888], [4.145, 5.546, 18.627], [10.206, 7.611, 17.36], [9.34, 0.502, 12.115], [7.326, 6.24, 15.975], [5.444, 2.297, 16.004], [8.309, 6.958, 17.53], [1.018, 0.078, 15.009], [2.804, 0.915, 14.352], [7.362, 2.103, 12.145], [10.092, 2.05, 11.132], [3.593, 2.748, 15.104], [9.734, 1.088, 15.247], [0.755, 8.684, 19.294], [4.522, 8.156, 17.554], [3.164, 0.169, 17.834], [2.486, 4.888, 16.816]]}, "run_times": ["melt and quench of 2 cells with the learned potential PET-MAD, 64 runs (164 atoms): 2,433 to 5,319 s each on 4 vCPUs (AMD EPYC, Intel Xeon).", "r²SCAN relaxation, 126 runs (164 atoms): 102 to 1,076 s each on 16 vCPUs (AMD EPYC, Intel Xeon).", "HSE06 single point, 4 runs (164 atoms): 652 to 1,494 s each on 16 vCPUs (AMD EPYC, Intel Xeon)."]}